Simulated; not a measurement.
{"formula": "Mg3WN4", "space_group": "Pmn2_1", "property": "point defect", "of": {"defect": "Nb on W's site"}, "method": {"name": "HSE06 supercell at one k-point, with the atoms held where r²SCAN left them after a search in PBEsol, and corrected for its size", "program": "VASP 6.6.1, with our DFT code for the band gap and the permittivities, and pydefect 0.10.1 for the correction", "known_error": "Only two deep acceptors' levels were checked, which were 0.06 and 0.13 eV deeper than measured; it binds localised holes less deeply than our study in r²SCAN, by up to 2 eV in the widest gaps."}, "notes": ["Charges from +3 to −1 were calculated, in a supercell of 64 atoms whose images lie 10.3 Å apart. There, at one mean-value k-point, away from Γ, VASP relaxed 21 defect structures with PBEsol, and then, with r²SCAN, the best at each charge that the defect held. A relaxation stops, often at its first step in the second functional, once it is predicted to gain under 4 meV more in the first or 8 meV in the second, and that gain is counted. One that runs out of steps may have up to 50 meV left. The size correction (after Kumagai and Oba) uses a static permittivity of 8.0 to 9.9 by axis.", "This Nb has no valence electron left to give once the defect's charge is −1, so at +3 the further holes are on the host's atoms. Only the nearest neighbours are listed, so longer bonds may be left out.", "The remaining notes are on the crystal's structure and ground state.", "The gap in r²SCAN is typically 20 to 30% too narrow, by our tests."], "caution": "Some of these results are doubtful; see the notes after them.", "structure": {"cell": {"a": 6.734, "b": 5.821, "c": 5.243}, "sites": [["Mg", "2a", 0, 0.1622, 0], ["Mg", "4b", 0.2477, 0.3312, 0.4994], ["W", "2a", 0, 0.8295, 0.4911], ["N", "2a", 0, 0.1361, 0.5978], ["N", "2a", 0, 0.8271, 0.1378], ["N", "4b", 0.2308, 0.6772, 0.5986]], "relaxed_in": "r²SCAN", "starting_structure": "a calculated one from the Open Quantum Materials Database"}, "values": {"host_band_gap_eV": 4.83, "stable_charges": [3, 2, 0, -1], "transition_levels": [{"charges": "+3/+2", "above_valence_band_eV": 0.17, "below_conduction_band_eV": 4.66}, {"charges": "+2/0", "above_valence_band_eV": 0.53, "below_conduction_band_eV": 4.3}, {"charges": "0/-1", "above_valence_band_eV": 0.67, "below_conduction_band_eV": 4.15}]}, "ground_state": {"method": "r²SCAN", "program": "our DFT code", "energy_above_hull_meV_per_atom": 0, "magnetic_order": "none"}, "notes_on_the_results": {"notes": ["VASP then ran HSE06 on six of the defect's structures and on the perfect cell, with the atoms held. Those are the states that were stable in r²SCAN or might become so, with any other spin that lay lowest in PBEsol but that neither of the two could hold, and the hybrid hasn't tested any other charge. The valence-band top is the perfect cell's highest level, moved by r²SCAN's step from its k-point to the true top, and the gap of 4.8 eV is HSE06's by our DFT code. These values leave out spin–orbit coupling, which narrows the ground state's gap by 0.06 eV.", "As the Fermi level rises through the gap, the defect's charge goes from +3 to +2, then 0, then −1. (+3/+2) lies 0.17 eV above the valence-band top and 4.66 eV below the conduction-band bottom. (+2/0) lies 0.53 eV above the valence-band top and 4.30 eV below the conduction-band bottom. It takes more than one electron at once (negative U), and there the charge +1 lies 0.52 eV higher. (0/−1) lies 0.67 eV above the valence-band top and 4.15 eV below the conduction-band bottom.", "Counting from the valence-band top, the study from r²SCAN's energies, in the same gap, has (+3/+2) at 0.18 eV; (+2/0) unsettled at 0.25 eV; (0/−1) at 0.99 eV. That study's energy at a charge of 0 isn't plain r²SCAN's, whose self-interaction tends to spread a carrier. The trapped hole's energy is taken from its orbital, as calculated in the same structure without that carrier.", "At a charge of −1, it has 4 N at 1.93 to 1.96 Å, where W had 4 N at 1.87 Å. At a charge of 0, with one unpaired electron and 78% of the atoms' spin on three N and one Nb, it has 4 N at 1.94 to 1.97 Å, where W had 4 N at 1.87 Å. At a charge of +2, with one unpaired electron and 80% of the atoms' spin on two N, it has 4 N at 1.89 to 2.15 Å, where W had 4 N at 1.87 Å, and lies 0.9 Å off the site, and one N atom has moved 1.7 Å off its site, and two N have formed a bond of 1.40 Å. At a charge of +3, it has 5 N at 1.88 to 2.24 Å, where W had 4 N at 1.87 Å, and lies 0.9 Å off the site, and one N atom has moved 1.8 Å off its site, and two N have formed a bond of 1.30 Å.", "At a charge of +3, HSE06 leaves a force of 2.3 eV/Å, net of any in the perfect cell, on an atom, so that state might gain up to some tenths of an eV by relaxing. With self-interaction taken out, the study in r²SCAN traps a hole 0.99 eV from the valence-band top, at a charge of 0. Methods can differ by half an eV or more on such a carrier, even on one structure.", "Where Nb has a partly filled d or f shell, its levels are less sure, since its structures and spins come from semilocal functionals, and a hybrid too can misplace such a shell. That near the valence-band top, and at so high a charge, (+3/+2) may not lie in the gap at all, given the error of the correction for the cell's size.", "HSE06 often makes so wide a gap too narrow, by a few tenths of an eV or, in the widest, by over 2 eV, so levels may lie further from one edge or both than is given, and one just inside the true gap may be missed."]}, "run_times": {"this_property": ["Our DFT code, r²SCAN single point (16 atoms, 48 k-points): 9 s on 4 vCPUs (Intel Xeon 6975P-C).", "Our DFT code, HSE06 single point with band energies (16 atoms, 36 k-points, bands at 8 k-points): 68 s on 16 vCPUs (AMD EPYC).", "Our DFT code, r²SCAN single point with band energies (16 atoms, 108 k-points, bands at 4 k-points): 16 s on 4 vCPUs (Intel Xeon 6975P-C).", "Our DFT code, r²SCAN DFPT Γ-point phonons, permittivity and Born charges with their ground state (16 atoms, 48 k-points, further k-points of its own for the field's response): 95 s on 4 vCPUs (Intel Xeon Platinum 8488C).", "pydefect, finite-size charge corrections, 33 runs: 2 to 4 s each on 4 vCPUs, summing to 81 s.", "Its runs, timed or not, include those on the perfect crystal, and the semilocal search for the defect's structures."]}}